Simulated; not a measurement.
{"material": "Bi on CdS(10-10)", "family": "semiconductors under one contact", "design": {"semiconductor": "CdS", "face": "(10-10)", "contact": "Bi"}, "name": "Bi on CdS(10-10)", "semiconductor": "CdS", "semiconductor_face": "(10-10)", "contact": "Bi", "contact_structure": "arsenic type", "contact_space_group": "R-3m", "spin": "none, so any magnetic order is left out", "terminating_element": null, "segregated_element": null, "method": "Periodic cells of alternating semiconductor and contact, each with two interfaces and its own orientation of the contact, which takes the strain. The learned potential PET-MAD chose each cell's endings and arrangement. Our DFT code then relaxed all but the semiconductor's middle in r²SCAN (PAW, 480 eV). A barrier joins r²SCAN's Fermi level to the bulk's HSE06 band edges through the electrostatic potential in that middle, with spin–orbit coupling in the valence edge. It and the interface energy are means of the cell's two interfaces. The interface energy is against the bulk semiconductor and the strained contact, whose strain energy is the learned potential's, at the chemical potentials given, which are in the middle of any range that is left free, and against the pure element for any added atoms. That with no reservoir has each cell at the potentials that favour it least, of those that the two crystals allow. A relaxation has settled once its forces are under 0.12 eV/Å and the next step promises under 0.03 eV, or once they are under 0.35 eV/Å and two steps have gained under 0.03 eV.", "check_against_measurements": {"summary": "The calculated electron barriers were compared with 84 published values, for cleanly laid metals and a few silicides on 16 semiconductors, and their difference between two semiconductors under one contact was 0.42 eV off (root mean square), or 0.38 eV without two partly finished cases. Diamond, SiC, GaN and ZnO were then set aside, as their barriers had been 0.6 to 1.2 eV off in separate checks of changing the contact, and on the other eleven it was 0.30 eV off, against 0.58 eV for predicting none, with barriers that were 0.16 eV too low on average, and nearly 0.4 eV on ZnS, ZnTe and CdTe. The difference between two contacts on one III–V crystal was worse than predicting none, and so was that between two nitrides or other such compounds on Si or Ge. On Ge, counting a later comparison, six of the seven contacts that were calculated under 0.35 eV measure 0.49 to 0.60. The ordered alloys, InAs, GaSb, AlSb, AlP, BP, BAs, BeTe, CdSe, the polar faces of CdS, compound contacts on any of these but Si and Ge, hole barriers, interface energies and the effect of changing the face are unchecked.", "properties": {"electron barrier": {"bar": "missed, with an error in a change of 0.42 eV, against a bar of 0.40 and 1.50 for predicting no change, once two partly finished cases are counted", "least_change_taken_as_resolved": "0.45 eV"}}, "failed": {"a barrier's change between two contacts on one III–V crystal": "an error in a change of 0.22 eV, against a bar of 0.40 and 0.17 for predicting no change", "a barrier's change between two nitrides or other such compounds on Si or Ge": "an error in a change of 0.36 eV, against a bar of 0.40 and 0.26 for predicting no change"}}, "notes": ["every interface is clean and at 0 K; the search lets the outer 3 to 4 Å of each crystal mix, which for a reactive metal can take up most or all of the contact, as that may be only 11 Å thick", "the search is short and can miss the lowest arrangement, and the barriers have no image lowering or band bending", "the k-mesh is shifted to leave out the zone's centre, so states at a band's very edge aren't sampled; a negative barrier means that the Fermi level lies in the band, and its size is rough", "VASP supplied the band edges' small steps from the k-mesh to the true extrema, and the spin–orbit shift"], "electron_barrier_eV": 0.57, "hole_barrier_eV": 1.6, "hse06_band_gap_eV": 2.16, "interface_energy_J_per_m2": 0.49, "interface_energy_with_no_reservoir_J_per_m2": 0.49, "values_are": "means over the cells", "cells_without_a_result": 0, "barrier_standard_error_eV": 0.1, "barrier_standard_error_is": "from the 0.14 eV by which such a contact's cells usually scatter", "chemical_potentials_against_the_elements_eV": {"Cd": -0.81, "S": -0.81, "Bi": 0.0}, "cells": [{"contact_face": "(10-11)", "contact_strains_percent": [-0.3, -3.9], "area_angstrom2": 56.5, "formula": "Bi24Cd28S28", "electron_barrier_eV": 0.61, "hole_barrier_eV": 1.55, "interface_energy_J_per_m2": 0.53, "k_mesh": [4, 4, 1], "largest_force_eV_per_angstrom": 0.084, "relaxation_settled": true, "thickest_mixed_layer_angstrom": 0.0, "contact_atoms": 24, "contact_atoms_over_3.6_angstrom_from_the_semiconductors": 18, "structure_from_the_learned_potential": {"lattice_angstrom": [[4.17, 6.778, 0.0], [-4.17, 6.778, 0.0], [0.677, -3.426, 41.933]], "species": ["Bi", "Bi", "Bi", "Bi", "Bi", "Bi", "S", "Cd", "S", "Cd", "Cd", "S", "S", "Cd", "S", "S", "Cd", "Cd", "Cd", "S", "Cd", "S", "Cd", "S", "Cd", "S", "Cd", "S", "Cd", "S", "Cd", "S", "Cd", "S", "Cd", "S", "Cd", "S", "Cd", "S", "Cd", "S", "Cd", "S", "Cd", "S", "Cd", "S", "Cd", "S", "Cd", "Cd", "S", "S", "Cd", "S", "S", "Cd", "Cd", "S", "Cd", "S", "Bi", "Bi", "Bi", "Bi", "Bi", "Bi", "Bi", "Bi", "Bi", "Bi", "Bi", "Bi", "Bi", "Bi", "Bi", "Bi", "Bi", "Bi"], "cartesian_positions_angstrom": [[2.317, 8.145, -15.841], [-1.765, 5.946, -15.758], [2.477, 3.642, -15.64], [3.83, 6.027, -14.263], [-0.35, 3.642, -14.252], [-0.282, 8.091, -14.16], [0.037, 10.672, -11.473], [-0.058, 6.802, -11.272], [0.018, 4.286, -11.419], [-0.054, 13.119, -11.134], [-2.09, 10.157, -10.229], [-2.216, 7.575, -10.235], [2.113, 7.571, -10.244], [-2.027, 3.38, -10.203], [2.085, 4.208, -7.822], [-2.078, 4.211, -7.804], [-2.101, 6.762, -7.792], [2.068, 6.762, -7.797], [0.008, 3.388, -6.603], [-0.016, 0.831, -6.623], [-0.0, 10.174, -6.611], [-0.014, 7.612, -6.631], [0.0, 0.003, -4.214], [0.0, 11.004, -4.214], [0.0, 6.781, -4.214], [0.0, 4.226, -4.214], [2.085, 3.392, -3.01], [-2.085, 7.615, -3.01], [-2.085, 3.392, -3.01], [2.085, 7.615, -3.01], [-2.085, 6.781, -0.602], [-2.085, 4.226, -0.602], [2.085, 6.781, -0.602], [2.085, 4.226, -0.602], [0.0, 10.169, 0.602], [0.0, 7.615, 0.602], [0.0, 3.392, 0.602], [0.0, 0.837, 0.602], [0.0, 6.781, 3.01], [0.0, 4.226, 3.01], [0.0, 0.003, 3.01], [0.0, 11.004, 3.01], [-2.085, 3.392, 4.214], [2.085, 7.615, 4.214], [2.085, 3.392, 4.214], [-2.085, 7.615, 4.214], [2.082, 6.782, 6.609], [2.098, 4.221, 6.632], [-2.095, 6.775, 6.602], [-2.07, 4.217, 6.623], [0.016, 3.37, 7.797], [0.014, 10.149, 7.792], [-0.011, 7.597, 7.803], [-0.003, 0.816, 7.821], [-0.076, 6.769, 10.202], [-0.028, 4.18, 10.242], [0.131, 10.954, 10.236], [4.167, 6.758, 10.225], [2.143, 9.721, 11.13], [-2.119, 7.678, 11.414], [-2.03, 10.194, 11.28], [2.038, 7.274, 11.47], [2.457, 4.643, 14.173], [-1.631, 6.948, 14.216], [-1.64, 2.572, 14.257], [-0.264, 0.188, 15.621], [-0.225, 9.25, 15.732], [-0.133, 4.685, 15.852], [1.31, 6.986, 18.187], [-2.871, 4.719, 18.193], [1.278, 2.484, 18.175], [-1.436, 6.974, 19.728], [-1.446, 11.508, 19.732], [-1.454, 2.462, 19.738], [0.131, 9.262, 22.191], [0.116, 0.221, 22.197], [0.121, 4.756, 22.191], [-2.608, 9.279, 23.747], [1.532, 7.002, 23.741], [-2.624, 4.739, 23.732]]}, "structure_relaxed_in_r2scan": {"lattice_angstrom": [[4.17, 6.778, 0.0], [-4.17, 6.778, 0.0], [0.839, -3.396, 41.962]], "species": ["Bi", "Bi", "Bi", "Bi", "Bi", "Bi", "S", "Cd", "S", "Cd", "Cd", "S", "S", "Cd", "S", "S", "Cd", "Cd", "Cd", "S", "Cd", "S", "Cd", "S", "Cd", "S", "Cd", "S", "Cd", "S", "Cd", "S", "Cd", "S", "Cd", "S", "Cd", "S", "Cd", "S", "Cd", "S", "Cd", "S", "Cd", "S", "Cd", "S", "Cd", "S", "Cd", "Cd", "S", "S", "Cd", "S", "S", "Cd", "Cd", "S", "Cd", "S", "Bi", "Bi", "Bi", "Bi", "Bi", "Bi", "Bi", "Bi", "Bi", "Bi", "Bi", "Bi", "Bi", "Bi", "Bi", "Bi", "Bi", "Bi"], "cartesian_positions_angstrom": [[2.368, 8.158, -15.899], [-1.697, 5.904, -15.797], [2.497, 3.62, -15.672], [3.851, 6.012, -14.305], [-0.356, 3.596, -14.225], [-0.262, 8.087, -14.182], [0.044, 10.68, -11.463], [-0.042, 6.861, -11.287], [0.028, 4.353, -11.338], [-0.047, 13.144, -11.196], [-2.087, 10.18, -10.226], [-2.218, 7.602, -10.237], [2.14, 7.607, -10.239], [-2.016, 3.412, -10.199], [2.093, 4.217, -7.797], [-2.078, 4.223, -7.78], [-2.099, 6.769, -7.818], [2.074, 6.764, -7.822], [0.01, 3.384, -6.613], [-0.013, 0.832, -6.617], [0.004, 10.161, -6.614], [-0.01, 7.608, -6.629], [0.0, 0.003, -4.214], [0.0, 11.004, -4.214], [0.0, 6.781, -4.214], [0.0, 4.226, -4.214], [2.085, 3.392, -3.01], [-2.085, 7.615, -3.01], [-2.085, 3.392, -3.01], [2.085, 7.615, -3.01], [-2.085, 6.781, -0.602], [-2.085, 4.226, -0.602], [2.085, 6.781, -0.602], [2.085, 4.226, -0.602], [0.0, 10.169, 0.602], [0.0, 7.615, 0.602], [0.0, 3.392, 0.602], [0.0, 0.837, 0.602], [0.0, 6.781, 3.01], [0.0, 4.226, 3.01], [0.0, 0.003, 3.01], [0.0, 11.004, 3.01], [-2.085, 3.392, 4.214], [2.085, 7.615, 4.214], [2.085, 3.392, 4.214], [-2.085, 7.615, 4.214], [2.082, 6.768, 6.614], [2.097, 4.216, 6.629], [-2.094, 6.768, 6.613], [-2.07, 4.217, 6.617], [0.015, 3.369, 7.821], [0.016, 10.153, 7.817], [-0.006, 7.607, 7.781], [-0.006, 0.822, 7.798], [-0.08, 6.796, 10.201], [-0.05, 4.214, 10.236], [0.137, 10.982, 10.236], [4.168, 6.781, 10.226], [2.14, 9.741, 11.18], [-2.123, 7.736, 11.341], [-2.039, 10.244, 11.291], [2.035, 7.281, 11.464], [2.406, 4.648, 14.186], [-1.653, 6.922, 14.204], [-1.699, 2.571, 14.294], [-0.323, 0.18, 15.656], [-0.322, 9.23, 15.786], [-0.219, 4.712, 15.899], [1.332, 6.972, 18.204], [-2.846, 4.714, 18.211], [1.318, 2.473, 18.202], [-1.475, 6.981, 19.756], [-1.466, 11.497, 19.769], [-1.476, 2.458, 19.77], [0.206, 9.248, 22.16], [0.213, 0.218, 22.18], [0.197, 4.734, 22.162], [-2.585, 9.265, 23.729], [1.567, 6.984, 23.73], [-2.596, 4.724, 23.72]]}}, {"contact_face": "(0001)", "contact_strains_percent": [6.3, -0.3], "area_angstrom2": 56.5, "formula": "Bi24Cd28S28", "electron_barrier_eV": 0.52, "hole_barrier_eV": 1.64, "interface_energy_J_per_m2": 0.46, "k_mesh": [4, 4, 1], "largest_force_eV_per_angstrom": 0.061, "relaxation_settled": true, "thickest_mixed_layer_angstrom": 0.0, "contact_atoms": 24, "contact_atoms_over_3.6_angstrom_from_the_semiconductors": 18, "structure_from_the_learned_potential": {"lattice_angstrom": [[4.17, 6.778, 0.0], [-4.17, 6.778, 0.0], [1.947, 3.387, 42.049]], "species": ["Bi", "Bi", "Bi", "Bi", "Bi", "Bi", "S", "S", "Cd", "Cd", "S", "Cd", "Cd", "S", "S", "S", "Cd", "Cd", "Cd", "S", "Cd", "S", "Cd", "S", "Cd", "S", "Cd", "S", "Cd", "S", "Cd", "S", "Cd", "S", "Cd", "S", "Cd", "S", "Cd", "S", "Cd", "S", "Cd", "S", "Cd", "S", "Cd", "S", "Cd", "S", "Cd", "Cd", "S", "S", "S", "Cd", "Cd", "S", "Cd", "Cd", "S", "S", "Bi", "Bi", "Bi", "Bi", "Bi", "Bi", "Bi", "Bi", "Bi", "Bi", "Bi", "Bi", "Bi", "Bi", "Bi", "Bi", "Bi", "Bi"], "cartesian_positions_angstrom": [[-0.096, 4.727, -15.796], [-0.174, 9.317, -15.768], [-0.107, 0.267, -15.702], [1.161, 7.024, -14.259], [-2.868, 4.739, -14.215], [1.278, 2.549, -14.148], [-0.055, 4.046, -11.526], [-0.061, 10.89, -11.475], [0.092, 6.53, -11.399], [0.009, 13.262, -10.841], [-1.988, 7.559, -10.288], [1.998, 3.37, -10.242], [2.054, 10.183, -10.236], [2.062, 7.592, -10.173], [2.069, 4.203, -7.83], [-2.093, 4.222, -7.824], [-2.046, 6.776, -7.818], [2.066, 6.753, -7.745], [-0.014, 3.386, -6.608], [0.018, 0.824, -6.64], [-0.008, 10.198, -6.613], [-0.004, 7.636, -6.605], [0.0, 0.003, -4.214], [0.0, 11.004, -4.214], [0.0, 6.781, -4.214], [0.0, 4.226, -4.214], [2.085, 3.392, -3.01], [-2.085, 7.615, -3.01], [-2.085, 3.392, -3.01], [2.085, 7.615, -3.01], [-2.085, 6.781, -0.602], [-2.085, 4.226, -0.602], [2.085, 6.781, -0.602], [2.085, 4.226, -0.602], [0.0, 10.169, 0.602], [0.0, 7.615, 0.602], [0.0, 3.392, 0.602], [0.0, 0.837, 0.602], [0.0, 6.781, 3.01], [0.0, 4.226, 3.01], [0.0, 0.003, 3.01], [0.0, 11.004, 3.01], [-2.085, 3.392, 4.214], [2.085, 7.615, 4.214], [2.085, 3.392, 4.214], [-2.085, 7.615, 4.214], [2.091, 6.808, 6.613], [2.084, 4.246, 6.606], [-2.072, 6.774, 6.607], [-2.106, 4.211, 6.641], [0.015, 3.363, 7.747], [-0.043, 10.165, 7.817], [0.006, 7.612, 7.824], [0.015, 0.814, 7.827], [0.015, 4.206, 10.175], [0.024, 6.798, 10.237], [-4.094, 6.756, 10.239], [-0.106, 10.945, 10.288], [2.068, 9.875, 10.843], [-2.189, 9.913, 11.392], [2.141, 7.501, 11.471], [-2.041, 7.432, 11.525], [-3.376, 5.924, 14.158], [0.768, 8.111, 14.226], [0.917, 3.618, 14.273], [-1.984, 3.641, 15.704], [2.251, 5.915, 15.776], [-1.996, 8.098, 15.808], [-0.246, 10.398, 18.222], [-0.247, 1.348, 18.231], [-0.272, 5.868, 18.222], [1.083, 8.128, 19.774], [-3.05, 5.866, 19.78], [1.112, 3.621, 19.774], [2.896, 5.876, 22.274], [-1.264, 3.631, 22.282], [-1.236, 8.138, 22.279], [0.089, 10.408, 23.835], [0.093, 1.355, 23.826], [0.117, 5.878, 23.836]]}, "structure_relaxed_in_r2scan": {"lattice_angstrom": [[4.17, 6.778, 0.0], [-4.17, 6.778, 0.0], [2.04, 3.374, 42.038]], "species": ["Bi", "Bi", "Bi", "Bi", "Bi", "Bi", "S", "S", "Cd", "Cd", "S", "Cd", "Cd", "S", "S", "S", "Cd", "Cd", "Cd", "S", "Cd", "S", "Cd", "S", "Cd", "S", "Cd", "S", "Cd", "S", "Cd", "S", "Cd", "S", "Cd", "S", "Cd", "S", "Cd", "S", "Cd", "S", "Cd", "S", "Cd", "S", "Cd", "S", "Cd", "S", "Cd", "Cd", "S", "S", "S", "Cd", "Cd", "S", "Cd", "Cd", "S", "S", "Bi", "Bi", "Bi", "Bi", "Bi", "Bi", "Bi", "Bi", "Bi", "Bi", "Bi", "Bi", "Bi", "Bi", "Bi", "Bi", "Bi", "Bi"], "cartesian_positions_angstrom": [[-0.043, 4.73, -15.811], [-0.123, 9.325, -15.77], [0.007, 0.266, -15.749], [1.192, 7.036, -14.247], [-2.81, 4.746, -14.225], [1.318, 2.548, -14.148], [-0.074, 4.056, -11.496], [-0.083, 10.888, -11.436], [0.062, 6.558, -11.478], [-0.008, 13.272, -10.87], [-2.009, 7.563, -10.283], [1.979, 3.371, -10.234], [2.037, 10.17, -10.237], [2.043, 7.589, -10.175], [2.062, 4.2, -7.806], [-2.095, 4.221, -7.809], [-2.044, 6.771, -7.838], [2.06, 6.749, -7.77], [-0.021, 3.368, -6.614], [0.016, 0.813, -6.636], [-0.01, 10.186, -6.623], [-0.006, 7.631, -6.6], [0.0, 0.003, -4.214], [0.0, 11.004, -4.214], [0.0, 6.781, -4.214], [0.0, 4.226, -4.214], [2.085, 3.392, -3.01], [-2.085, 7.615, -3.01], [-2.085, 3.392, -3.01], [2.085, 7.615, -3.01], [-2.085, 6.781, -0.602], [-2.085, 4.226, -0.602], [2.085, 6.781, -0.602], [2.085, 4.226, -0.602], [0.0, 10.169, 0.602], [0.0, 7.615, 0.602], [0.0, 3.392, 0.602], [0.0, 0.837, 0.602], [0.0, 6.781, 3.01], [0.0, 4.226, 3.01], [0.0, 0.003, 3.01], [0.0, 11.004, 3.01], [-2.085, 3.392, 4.214], [2.085, 7.615, 4.214], [2.085, 3.392, 4.214], [-2.085, 7.615, 4.214], [2.093, 6.799, 6.624], [2.086, 4.243, 6.6], [-2.067, 6.757, 6.615], [-2.105, 4.203, 6.636], [0.021, 3.361, 7.772], [-0.046, 10.162, 7.839], [0.007, 7.612, 7.81], [0.02, 0.812, 7.808], [0.033, 4.204, 10.176], [0.04, 6.786, 10.239], [-4.075, 6.761, 10.238], [-0.089, 10.952, 10.286], [2.083, 9.887, 10.871], [-2.162, 9.945, 11.481], [2.158, 7.505, 11.441], [-2.022, 7.444, 11.501], [-3.437, 5.924, 14.159], [0.69, 8.122, 14.232], [0.865, 3.634, 14.255], [-2.128, 3.641, 15.757], [2.174, 5.925, 15.781], [-2.075, 8.105, 15.825], [-0.178, 10.408, 18.222], [-0.208, 1.362, 18.248], [-0.228, 5.87, 18.232], [1.081, 8.13, 19.805], [-3.048, 5.884, 19.811], [1.089, 3.627, 19.815], [2.926, 5.882, 22.229], [-1.21, 3.626, 22.225], [-1.202, 8.131, 22.235], [0.062, 10.409, 23.816], [0.089, 1.361, 23.79], [0.107, 5.871, 23.807]]}}], "notes_on_the_results": {"notes": ["the calculated gap is 0.2 to 0.4 eV narrower than the measured one"]}, "run_times": ["structure search with the learned potential PET-MAD, 2 runs (80 atoms): 401 to 407 s each on 16 vCPUs (AMD EPYC).", "r²SCAN relaxation in our DFT code, 2 runs (80 atoms): 60 to 74 s each on 16 vCPUs (AMD EPYC, Intel Xeon).", "r²SCAN single point in our DFT code (80 atoms): 308 s on 16 vCPUs (AMD EPYC).", "r²SCAN single point in our DFT code (80 atoms): 108 s on 16 vCPUs (Intel Xeon)."]}